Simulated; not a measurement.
{"formula": "Ta2NiB2", "space_group": "P4/mbm", "property": "optical response and colour of a metal", "method": {"name": "r²SCAN", "program": "dft", "known_error": "In our tests on 21 metals, its reflectance near 633 nm missed the measured one by 4 percentage points in the median, but by 19 to 28 in copper, TiN and AuAl₂, and in an earlier test by 38 in VN."}, "notes": ["The spectrum is that of independent particles, without local fields or spin–orbit coupling. The free electrons' damping isn't calculated, but taken as 0.1 eV. The transitions between bands are smeared by 0.1 eV, and their lifetimes, which would smooth peaks and dips, are left out.", "A reflectance is a flat surface's at normal incidence, and the colour is that of its mirror reflection in daylight. They and ε are means over polarisations. The film is free-standing and has that mean ε, and the sunlight is AM1.5G. The sphere is far smaller than the wavelength, and a value for a range is a mean over photon energy.", "The lowest plasmon is taken as the first energy at which ε₁ rises through zero with an ε₂ under 2, or under 5 if that zero is sharp. The strongest peak of energy loss can lie far higher. Over 8 eV ε₁ often grazes zero, so the plasmon can be many eV wide, and another zero could have counted. Its energy hasn't been tested against measurement."], "structure": {"cell": {"a": 5.79, "c": 3.314}, "sites": [["Ta", "4g", 0.181, 0.681, 0], ["Ni", "2b", 0, 0, 0.5], ["B", "4h", 0.3909, 0.8909, 0.5]], "relaxed_in": "r²SCAN", "starting_structure": "a calculated one from the Alexandria database"}, "values": {"unscreened_plasma_energy_of_free_electrons_eV": 3.73, "least_unscreened_plasma_energy_over_polarisations_eV": 3.63, "polarisation_of_plasmon_and_onset": "none, as they are those of the mean ε", "lowest_plasmon_eV": 22.26, "interband_onset_eV": null, "reflectance_percent": {"450 nm": 47, "550 nm": 47, "633 nm": 48, "650 nm": 48}, "permittivity_at_633_nm": {"ε1": 7.2, "ε2": 19}, "interband_ε2": {"0.5 eV": 56, "0.75 eV": 39, "1 eV": 25, "1.25 eV": 19, "1.5 eV": 19, "2 eV": 18, "3 eV": 16, "5 eV": 12}, "colour_CIELAB": {"L*": 74, "a*": 1, "b*": 0, "C*": 1}, "sunlight_absorbed_by_an_opaque_piece_percent": 48, "daylight_through_a_10_nm_film_percent": 25, "width_of_hyperbolic_range_eV": 0.0, "absorption_of_a_small_sphere_in_water_um2_per_um3": {"400 to 700 nm": 11, "700 to 1350 nm": 5.9}, "mean_interband_ε2_from_800_to_2500_nm": 30}, "ground_state": {"method": "r²SCAN", "program": "dft", "energy_above_hull_meV_per_atom": 76, "magnetic_order": "none"}, "notes_on_the_results": {"notes": ["The free electrons' plasma energy is 3.73 eV (3.8 across c and 3.6 along c). The mean ε₁ first rises through zero at 1.15 eV, but with an ε₂ of 21 that is too damped to count as a plasmon. The lowest zero that is sharp, or has little loss, is the plasmon at 22.26 eV.", "The mean ε₂ of the transitions between bands is already over 1 at 0.3 eV, the lowest energy that is looked at, so no onset is given. A clear window, in which it stays under 1 just above the plasmon, is looked for only where the plasmon lies under 5 eV.", "The absorption of a small sphere of it in water has no strong, clear peak between 0.5 and 5 eV, but rises to 38 μm² per μm³ by 5 eV. The sphere's plasmon needs ε₁ near −3.5 and a small ε₂.", "From 6.61 eV to 8 eV, the highest that is looked at, ε₁ is negative for one polarisation and positive for another, and that is the widest of several such stretches. But to count as hyperbolic it has to be larger in size than ε₂ in both, and no such range is 0.05 eV wide. Within that stretch it comes nearest at 7.88 eV, where ε is −1.0 + 6.9i across c and 4.4 + 9.3i along c.", "The remaining notes are on the crystal's structure and ground state.", "Another structure of this formula, one from Alexandria in space group Immm, lies 46 meV per atom below the crystal."]}, "run_times": {"this_property": ["r²SCAN single point with independent-particle optics (10 atoms, 512 k-points, 119 bands, k·p interpolation between the k-points): 76 s on 4 vCPUs (AMD EPYC)."]}}